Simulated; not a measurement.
{"formula": "K3HoY2Se6", "space_group": "C2/m", "property": "band gap", "method": {"name": "HSE06, without phonons or spin–orbit coupling", "program": "our DFT code", "known_error": "In our tests on six semiconductors with 4f electrons in the core, HSE06's gap was narrower than the measured one, mostly an edge of absorption, by 0.35 eV on average and by up to 0.6."}, "notes": ["HSE06's band edges were sought on its k-mesh, at points where the ground state's bands lie at or near their edges, and where its own levels pointed to a narrower gap. So a place that symmetry doesn't fix is usually taken from those bands, and is only rough.", "Real 4f levels can lie within the gap, and absorb light below it.", "Coordinates of k are in the reciprocal axes of the conventional cell.", "The remaining notes are on the crystal's structure and ground state.", "Ho is calculated as trivalent, with its 4f electrons held in the core, so their moment and levels are left out. Its PAW file is pslibrary's, regenerated with an added f projector that was set by agreement with VASP."], "structure": {"cell": {"a": 7.218, "b": 12.503, "c": 7.927, "beta": 107.67}, "sites": [["K", "2a", 0, 0, 0], ["K", "4g", 0, 0.333, 0], ["Ho", "2d", 0, 0.5, 0.5], ["Y", "4h", 0, 0.1666, 0.5], ["Se", "4i", 0.2377, 0, 0.7077], ["Se", "8j", 0.235, 0.3342, 0.7075]], "relaxed_in": "r²SCAN+rVV10", "starting_structure": "a calculated one from the Alexandria database"}, "values": {"band_gap_eV": 2.75, "gap_type": "indirect", "valence_top_at": "Γ", "conduction_bottom_at": "zone-boundary point k = (0.5, 0.5, −0.5)", "least_direct_gap_eV": 3.29, "least_direct_gap_at": "near k = (0, 0.85, 0)"}, "ground_state": {"method": "r²SCAN+rVV10", "program": "our DFT code", "energy_above_hull_meV_per_atom": 0, "band_gap_eV": 2.27, "magnetic_order_without_4f_moments": "none"}, "run_times": {"this_property": ["Our DFT code, HSE06 single point with band energies (12 atoms, 30 k-points, bands at 6 k-points): 2.0 min on 16 vCPUs (AMD EPYC)."]}}